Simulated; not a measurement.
{"formula": "Tl2SeS4", "space_group": "C2/m", "property": "spin–orbit splittings at the band edges", "method": {"name": "r²SCAN with spin–orbit coupling", "program": "dft", "known_error": "In our tests on 11 semiconductors with no atom heavier than tellurium, r²SCAN's split-off energies were typically 5% under the measured ones (in Carrier and Wei, arXiv:cond-mat/0403409), while its gaps are usually too narrow, and its spin splittings have had only one test against measurement (Sakano et al., arXiv:1205.3005)."}, "notes": ["The bands, and so the gap, were made self-consistent with spin–orbit coupling, with no atom moved.", "The crystal has an inversion, which with time reversal keeps every level twofold, so no band's spins are split.", "Coordinates of k are in the reciprocal axes of the conventional cell.", "The remaining notes are on the crystal's structure and ground state.", "Without spin–orbit coupling, a narrow gap in r²SCAN+rVV10 of a compound of Sb, Te, Hg or Tl can be too wide as well as too narrow.", "With spin–orbit coupling a gap in r²SCAN+rVV10 is usually too narrow, so it needn't be nearer the real one than the gap without."], "structure": {"cell": {"a": 10.285, "b": 8.061, "c": 4.65, "beta": 115.65}, "sites": [["Tl", "4i", 0.3197, 0, 0.6606], ["Se", "2a", 0, 0, 0], ["S", "8j", 0.0815, 0.2246, 0.7282]], "relaxed_in": "r²SCAN+rVV10", "starting_structure": "a calculated one, made by putting other elements into a structure from the Materials Project or the Crystallography Open Database and relaxing it with the learned potential PET-OMat"}, "values": {"r²SCAN_gap_without_the_coupling_eV": 0.66, "r²SCAN_gap_with_the_coupling_eV": 0.53, "valence_top_at": "near k = (0.1, 0, 0.26)", "conduction_bottom_at": "near k = (0.8, 0, −0.21)", "valence_spin_splitting_meV": 0, "valence_spin_splitting_coefficient_α_eV_Å": 0, "conduction_spin_splitting_meV": 0, "conduction_spin_splitting_coefficient_α_eV_Å": 0}, "ground_state": {"method": "r²SCAN+rVV10", "program": "dft", "energy_above_hull_meV_per_atom": 31, "magnetic_order": "none"}, "notes_on_the_results": {"notes": ["Without the coupling, neither edge is a threefold level that lies clear of the other bands, so no split-off energy is given."]}, "run_times": {"this_property": ["r²SCAN single point, 2 runs (7 atoms): 5 s (72 k-points) and 10 s (256 k-points) on 4 vCPUs (Intel Xeon).", "r²SCAN single point with band energies (7 atoms, 147 k-points, bands at 222 k-points): 9 s on 16 vCPUs (Intel Xeon).", "r²SCAN single point with band energies, 2 runs (7 atoms, 147 k-points): 11 s (bands at 63 k-points) and 13 s (bands at 85 k-points) on 4 vCPUs (Intel Xeon).", "r²SCAN+SOC single point with band energies (7 atoms, 96 k-points, with a search for the band edges over many further k-points): 12 s on 16 vCPUs (Intel Xeon).", "Together these used 8.2 vCPU-minutes."]}}